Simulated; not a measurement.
{"formula": "Zr6Zn23As", "space_group": "Fm-3m", "property": "optical response and colour of a metal", "method": {"name": "r²SCAN", "program": "dft", "known_error": "In our tests on 21 metals, its reflectance near 633 nm missed the measured one by 4 percentage points in the median, but by 19 to 28 in copper, TiN and AuAl₂, and in an earlier test by 38 in VN."}, "notes": ["The spectrum is that of independent particles, without local fields or spin–orbit coupling. The free electrons' damping isn't calculated, but taken as 0.1 eV. The transitions between bands are smeared by 0.1 eV, and their lifetimes, which would smooth peaks and dips, are left out.", "A reflectance is a flat surface's at normal incidence, and the colour is that of its mirror reflection in daylight. They and ε are means over polarisations. The film is free-standing and has that mean ε, and the sunlight is AM1.5G. The sphere is far smaller than the wavelength, and a value for a range is a mean over photon energy. The dip is the lowest clear local minimum from 390 to 750 nm, and its place is only rough.", "The lowest plasmon is taken as the first energy at which ε₁ rises through zero with an ε₂ under 2, or under 5 if that zero is sharp. The strongest peak of energy loss can lie far higher. Over 8 eV ε₁ often grazes zero, so the plasmon can be many eV wide, and another zero could have counted. Its energy hasn't been tested against measurement."], "structure": {"cell": {"a": 12.286}, "sites": [["Zr", "24e", 0.2872, 0, 0], ["Zn", "4a", 0, 0, 0], ["Zn", "24d", 0, 0.25, 0.25], ["Zn", "32f", 0.1231, 0.1231, 0.1231], ["Zn", "32f", 0.3326, 0.3326, 0.3326], ["As", "4b", 0.5, 0.5, 0.5]], "relaxed_in": "r²SCAN", "starting_structure": "a guess, made by putting other elements into another crystal's structure, and relaxing or resizing it with learned potentials"}, "values": {"unscreened_plasma_energy_of_free_electrons_eV": 2.28, "lowest_plasmon_eV": 14.67, "interband_onset_eV": null, "reflectance_percent": {"450 nm": 52, "550 nm": 52, "633 nm": 53, "650 nm": 54}, "permittivity_at_633_nm": {"ε1": 2.8, "ε2": 22}, "dip_in_reflectance": {"wavelength_nm": 420, "reflectance_percent": 50}, "interband_ε2": {"0.5 eV": 72, "0.75 eV": 52, "1 eV": 48, "1.25 eV": 30, "1.5 eV": 25, "2 eV": 22, "3 eV": 19, "5 eV": 11}, "colour_CIELAB": {"L*": 77, "a*": 0, "b*": 1, "C*": 1}, "sunlight_absorbed_by_an_opaque_piece_percent": 43, "daylight_through_a_10_nm_film_percent": 21, "absorption_of_a_small_sphere_in_water_um2_per_um3": {"400 to 700 nm": 12, "700 to 1350 nm": 4.7}, "mean_interband_ε2_from_800_to_2500_nm": 44}, "ground_state": {"method": "r²SCAN", "program": "dft", "energy_above_hull_meV_per_atom": 0, "magnetic_order": "none"}, "notes_on_the_results": {"notes": ["The mean ε₁ first rises through zero at 0.34 eV, but with an ε₂ of 88 that is too damped to count as a plasmon. The lowest zero that is sharp, or has little loss, is the plasmon at 14.67 eV.", "The mean ε₂ of the transitions between bands is already over 1 at 0.3 eV, the lowest energy that is looked at, so no onset is given. A clear window, in which it stays under 1 just above the plasmon, is looked for only where the plasmon lies under 5 eV.", "The absorption of a small sphere of it in water has no strong, clear peak between 0.5 and 5 eV, but rises to 49 μm² per μm³ by 5 eV. The sphere's plasmon needs ε₁ near −3.5 and a small ε₂."]}, "run_times": {"this_property": ["r²SCAN single point with independent-particle optics (30 atoms, 5×5×5 k-mesh, 353 bands, k·p interpolation between the k-points): 3.4 min on 4 vCPUs (Intel Xeon)."]}}